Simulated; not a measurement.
{"film": "amorphous In–Ga–Zn oxide (In:Ga:Zn = 10:1:1)", "defect": "two H in an oxygen vacancy", "series": "Pairs of H in oxygen vacancies in amorphous In–Ga–Zn oxide (In:Ga:Zn = 10:1:1), from site to site", "method": "Plane-wave PAW DFT in our DFT code, at the one k-point (¼, ¼, ¼) and at the film's own fixed lattice. r²SCAN found the structures, with the middle of a smooth cutoff at 330 eV in the searches and then at 540 eV. HSE06, DD-PBE0 and HISS are single points at those structures, at 510 eV. DD-PBE0 has 1/ε∞ = 0.25 of exact exchange, by the film's calculated ε∞, and HISS is a double range-separated hybrid. An even number of electrons was relaxed without spin, and then tested for a lower magnetic state in r²SCAN, but in the hybrids only at saddles with a narrow gap. \"HSE06, relaxed\" is no single point, but has each structure converged again in HSE06. At each charge DFT relaxed starting structures about the site, and for a full shell that stayed there a learned potential proposed more. The lowest form at the site was taken, which needn't be the lowest in the cell. Where hops were searched, it then settled, step by step, into any lower minimum that it reaches with its electrons kept, either over less than 0.2 eV or, if that minimum is no hop away, by a way no higher than its lowest hop. Values are for the settled form unless they say otherwise. At charge 0 only forms with both H on metals were searched, and others may lie lower. At +2, which was searched less widely, the pair is H₂, or one H on metal with a hydroxyl near it. A formation energy has the Fermi level at the conduction edge, counts O from ½O₂ and H from ½H₂ at rest, and has Kumagai and Oba's correction for a charge's images. A level (q/q′) is the Fermi level at which those charges tie. Levels are counted from the same method's conduction edge in the perfect cell, with its atoms at rest, so a negative one is in the gap and a positive one in the band. That edge is at Γ, from a 2×2×2 mesh. Electrons that spread over more than a quarter of the atoms are the band's, and give no value. Atoms' shares and charges, lengths and harmonic wavenumbers are r²SCAN's. A free energy adds the ideal gas and three modes for each atom that comes or goes, and no other change in the film's vibrations or edges. To see whether the glass itself had relaxed, each full shell's form was undone, with any missing O put back in the best of up to 25 holes. A form one hop away wasn't, and may include such a gain. It's the end of one of the lowest few hops, and others may end lower. In, Ga and Zn count as bonded to O within 2.65, 2.35 and 2.5 Å, and to H within 2.45, 2.2 and 2.25. A bond to O is broken or made if it passes that by 0.15 Å on both sides. Coordinates are in Å from the O, the vacant site, the H or the middle of two H.", "film's_making": "The film is modelled by 7 cubic, periodic and stoichiometric cells of 177 atoms, with no surface and no hydrogen of their own. A learned potential cooled each from a melt, at 30 K/ps from 1,900 to 700 K, at no pressure. Most compositions were cooled more slowly, but those like this one then tend to crystallise. 1 more of this film's cells was dropped for beginning to crystallise. r²SCAN relaxed the cells to zero pressure, though a cube keeps a shear stress of about 1 GPa, and aged them: it put a vacancy (neutral, and +2) or a proton at each O, or a hydride beside each metal atom, relaxed, undid that and relaxed again, and kept any form that was over 0.04 eV lower with no O–O or metal–metal bond. A wider search can still find lower ones. A sputtered or ALD film isn't made so, and its structure may differ.", "known_errors": "At 34 sites r²SCAN's search was repeated with twice the effort and another seed. Of their 60 forms, 49 kept their energy within 0.05 eV. Seven came out lower, by up to 0.4 eV (about 30% of r²SCAN's gap), and four higher, by up to 0.75. Forms in five compositions were relaxed again in cells eight times as large, in r²SCAN at the lower cutoff and with no new search. Some bare vacancies then gave their electrons to the band, and fell by 0.4 to 1.5 eV (30% of r²SCAN's gap or more), so the small cell can hold forms that a film wouldn't. They were all three neutral ones whose filled level lay within 0.3 eV of the conduction edge, three of 13 from there to 0.7, and seven of nine at +1 within 0.6, but none of 13 deeper forms. With electrons kept at the defect, 39 levels moved by 0.05 eV (root mean square; 4% of that gap), and 81 formation energies by 0.06, but 20 others, in which more than five atoms move over 0.5 Å, by 0.18 (15%). At the same structures, 16 r²SCAN levels differed in VASP by 0.04 eV, and 40 formation energies by 0.07 (root mean squares; 3 and 5% of the gap). From each method's conduction edge, 29 levels lay on average 0.57 eV higher in r²SCAN than in the RPA with G₀W₀'s edge, and 0.40 higher in HSE06 (19 and 14% of G₀W₀'s gap). DD-PBE0's and HISS's differed from the RPA's by 2 and 5% of it (root mean squares), though their gaps are 17% wider.", "lab_check": "We found no measured thermodynamic level or formation energy of this defect in an amorphous film, so those and their trends with composition are unchecked. HSE06's gap of amorphous InGaZnO₄ is 21% under measured ones, and DD-PBE0's and HISS's are 8 to 9% over.", "cell": {"atoms": "In60 Ga6 Zn6 O105", "side_Å": 13.24, "film's_density_g/cm³": 6.57}, "site": "cell 3, site 150 (In3Zn), an O that was chosen at random, apart from its cell's others", "that_O_in_the_perfect_film": {"its_metals_(and_how_many_O_each_has)": "In at 2.08 Å (4 O), Zn at 2.09 Å (5 O), In at 2.11 Å (5 O), In at 2.52 Å (6 O)", "Bader_charge_e": -1.27, "electron's_potential_energy_over_the_mean_at_O_eV": -0.1, "atoms_within_3.5_Å_xyz": "O 0.00 0.00 0.00; In 0.39 -1.67 1.17; Zn 0.01 -0.51 -2.02; In -2.03 0.56 -0.09; In 0.81 2.38 0.15; O -1.31 2.36 0.86; O -2.04 -0.95 -1.77; O 2.29 -0.10 -1.75; O 0.28 2.26 -1.86; O 1.31 -0.92 2.84; O 1.54 -2.94 0.08; O 1.75 2.11 1.94; O 0.61 -2.38 -2.40"}, "cell's_gap_eV": {"r²SCAN": 0.88, "HSE06": 1.93, "DD-PBE0": 2.62, "HISS": 2.84, "HSE06, relaxed": 2.02}, "calculated_static_permittivity_in_the_correction": 14.6, "charges": [{"charge": "+2", "starting_structures": "31", "hydrogen_is": "one H on metal and a hydroxyl", "hydrogen": [{"nearest_O_Å": 2.876, "its_metals": "In at 1.93 Å (4 O), In at 1.97 Å (4 O)", "other_H_Å": 2.662, "Bader_charge_e": -0.46}, {"nearest_O_Å": 1.033, "next_O_Å": 1.49, "between_those_O_Å": 2.52, "nearest_O's_metals": "Ga at 1.99 Å (5 O), In at 2.23 Å (4 O), In at 2.33 Å (6 O)", "other_H_Å": 2.662, "Bader_charge_e": 0.63}], "from_the_chosen_site_Å": 1.71, "film's_change": {"furthest_move": "O by 0.64 Å", "move_over_0.5_Å": "4 O", "bonds_broken": "1 In–O and 1 Zn–O", "bonds_made": "2 In–O"}, "atoms_within_3.5_Å_xyz": "H 1.15 0.38 -0.54; H -1.15 -0.38 0.54; O -1.75 0.39 0.20; In -0.35 1.37 -1.24; O -0.38 -1.51 1.12; In 1.55 -1.29 0.43; O -0.59 -0.22 -2.74; O -0.33 1.27 2.54; O 0.15 3.04 0.01; O 2.11 -0.35 2.25; O -0.13 -2.88 -1.36; In -0.56 -0.76 3.06; Zn -1.25 -3.02 0.23; In 1.87 1.68 2.40", "H's_wavenumbers_cm⁻¹": [2411, 1312, 1275, 1213, 794, 609], "formation_energy_eV": {"r²SCAN": 1.33, "HSE06": 1.51, "DD-PBE0": 2.12, "HISS": 2.51, "HSE06, relaxed": 1.62}, "of_which_the_images'_correction_in_r²SCAN_eV": 0.31, "to_add_for_a_free_energy_eV": {"for its H, against 0.05 bar of H₂": {"100 °C": 0.7}, "note": "Those two gases can't be in equilibrium together. In H₂, water sets a far lower potential for O, which wasn't calculated."}}, {"charge": "+1", "starting_structures": "2, of which 1 trapped their charge elsewhere in the film and 1 gave electrons to the conduction band", "no_form": "r²SCAN found none here, and the hybrids weren't tried."}, {"charge": "0", "starting_structures": "39", "hydrogen_is": "two H on metals", "hydrogen": [{"nearest_O_Å": 2.507, "its_metals": "In at 1.78 Å (4 O), In at 2.10 Å (5 O)", "other_H_Å": 3.082, "Bader_charge_e": -0.43}, {"nearest_O_Å": 2.542, "its_metals": "In at 1.94 Å (5 O), In at 1.95 Å (5 O)", "other_H_Å": 3.082, "Bader_charge_e": -0.46}], "from_the_chosen_site_Å": 1.47, "film's_change": {"furthest_move": "O by 1.35 Å", "move_over_0.5_Å": "14 O, 4 In and 1 Ga", "bonds_broken": "11 In–O", "bonds_made": "12 In–O and 2 Ga–O"}, "atoms_within_3.5_Å_xyz": "H -0.16 -1.35 -0.73; H 0.16 1.35 0.73; In 0.81 -0.06 1.93; In -1.83 -0.21 -1.29; O 0.02 0.72 -2.14; In 1.36 1.73 -0.74; O 2.43 0.26 0.37; O -1.34 -0.48 2.33; O -2.50 1.37 -0.09; O 0.96 -2.14 1.76; In 0.14 -2.99 -0.11; O -2.92 -1.38 0.19", "H's_wavenumbers_cm⁻¹": [1616, 1259, 1068, 738, 566, 507], "formation_energy_eV": {"r²SCAN": 3.11, "HSE06": 3.2, "DD-PBE0": 3.21, "HISS": 3.72, "HSE06, relaxed": 3.25}, "a_lower_form_one_hop_away": {"hop": "from two H on metals to one H on metal and a hydroxyl", "barrier_in_r²SCAN_eV": 1.16, "formation_energy_eV": {"r²SCAN": 2.67, "HSE06": 2.69, "DD-PBE0": 2.7, "HISS": 3.33, "HSE06, relaxed": 2.72}}, "to_add_for_a_free_energy_eV": {"note": "Those two gases can't be in equilibrium together. In H₂, water sets a far lower potential for O, which wasn't calculated."}}], "level_(+2/0)_from_the_conduction_edge_eV": {"r²SCAN": 0.89, "HSE06": 0.85, "DD-PBE0": 0.54, "HISS": 0.6, "HSE06, relaxed": 0.81}, "that_level_with_the_lower_forms_one_hop_away_eV": {"r²SCAN": 0.67, "HSE06": 0.59, "DD-PBE0": 0.29, "HISS": 0.41, "HSE06, relaxed": 0.55}, "stable_charge_at_the_conduction_edge,_before_any_hop": {"r²SCAN": "+2", "HSE06": "+2", "DD-PBE0": "+2", "HISS": "+2", "HSE06, relaxed": "+2"}, "those_methods_agree_on_it": true, "note_on_the_runs": "A run of rough relaxations has up to four, with the time of all and the steps of the longest.", "run_times": ["rough r²SCAN relaxations of a search, in our DFT code, 36 runs (177 to 178 atoms): 61 to 807 s each on 8 vCPUs (AMD EPYC, Intel Xeon).", "relaxations with a learned potential, and not DFT, 2 runs (178 atoms): 6 to 11 s each on one shared H100.", "r²SCAN relaxation and single point, in our DFT code, 4 runs (177 to 178 atoms): 165 to 311 s each on 8 vCPUs (AMD EPYC).", "single points in HSE06, DD-PBE0, HISS, with the search for lower states, in our DFT code, 3 runs (177 to 178 atoms): 40 to 43 s each on one H200.", "HSE06 relaxation and single point, in our DFT code, 3 runs (177 to 178 atoms): 21 to 27 s each on one H200.", "r²SCAN force constants by finite differences, in our DFT code, 3 runs (177 to 178 atoms): 243 to 494 s each on 8 vCPUs (AMD EPYC).", "the molecule O₂ in each method, in our DFT code (2 atoms): 82 s on one H200.", "the molecule H₂ in each method, in our DFT code (2 atoms): 65 s on one H200.", "single points in r²SCAN, HSE06, DD-PBE0, HISS, with the search for lower states, in our DFT code (177 atoms): 129 s on one H200.", "single points in HSE06, with the search for lower states, in our DFT code (177 atoms): 39 s on one H200."]}